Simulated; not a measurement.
{"formula": "Lu4PuN5", "space_group": "I4/mmm", "property": "magnetic ground state among collinear orders", "method": {"name": "r²SCAN", "program": "dft", "known_error": "On compounds of Ce, Yb and the actinides in our tests, it told rightly whether a magnet has a net moment or is an antiferromagnet in 29 of 41, and gave moments to 30 of 43 that have no magnetic order."}, "notes": ["The moments are spins alone, and a site's is that within a sphere whose radius is about 0.4 of its atom's shortest bond.", "A label such as N1 counts that element's sites, in the structure's order.", "The values with spin–orbit coupling rest on a further run, with no atom moved and the spins started along c. All the others leave it out. A small change in an actinide's spin doesn't show that the coupling matters little.", "A partly filled 5f shell has several states in r²SCAN, and a calculation can end in one that is up to 0.1 eV per atom above the lowest, with another gap and another ranking of the magnetic orders. In our tests, r²SCAN's volumes for metals with moments on plutonium ran from 6% too small to 10% too large.", "The moments on plutonium are the spins alone, without the orbital moment, which opposes the spin and is usually as large or larger. The real moments on plutonium, and their order, may be quite different, and in many such metals they vanish. With five 5f electrons plutonium's real moment is about 1 μB at most, and with six it is zero, so a larger spin here doesn't mean a larger real moment.", "DFT can miss strong correlation in the 5f bands of plutonium, so the real states at the Fermi level may be quite different.", "r²SCAN can give a metal moments that are too large, or that the real one lacks, and can choose the wrong order."], "caution": "Some of these results are doubtful; see the notes after them.", "values": {"magnetic_order": "antiferromagnetic", "kind_of_order_is_decided_in_this_method": true, "net_moment_μB_per_formula_unit": 0.0, "site_moments_μB": {"Pu": [4.08, -4.08], "N1": [0.19, -0.19]}, "with_spin_orbit": {"sizes_of_spin_moments_μB": {"Pu": 3.88, "N": {"from": 0.0, "to": 0.18}}}, "without_it_on_the_same_k_points": {"sizes_of_spin_moments_μB": {"Pu": 4.09, "N": {"from": 0.0, "to": 0.19}}}, "list_of_orders": [{"order": "the ground state's order (spins opposed in none of the Pu–Pu pairs at 3.38 Å, none at 4.77 Å, none at 4.79 Å and all at 12.20 Å)", "energy_meV_per_magnetic_atom": -18.0}, {"order": "parallel spins", "energy_meV_per_magnetic_atom": 0}, {"order": "spins opposed in half of the Pu–Pu pairs at 3.38 Å, all at 4.77 Å, all at 4.79 Å and half at 12.20 Å", "energy_meV_per_magnetic_atom": 105}, {"order": "spins opposed in all of the Pu–Pu pairs at 3.38 Å, none at 4.77 Å, none at 4.79 Å and none at 12.20 Å", "energy_meV_per_magnetic_atom": 127}]}, "structure": {"cell": {"a": 3.383, "c": 23.933}, "sites": [["Lu", "4e", 0, 0, 0.201], ["Lu", "4e", 0, 0, 0.3965], ["Pu", "2a", 0, 0, 0], ["N", "2b", 0, 0, 0.5], ["N", "4e", 0, 0, 0.1026], ["N", "4e", 0, 0, 0.2995]], "relaxed_in": "r²SCAN", "starting_structure": "a calculated one, made by putting other elements into a structure from the Materials Project or the Crystallography Open Database and relaxing it with the learned potential PET-OMat"}, "ground_state": {"method": "r²SCAN", "program": "dft", "energy_above_hull_meV_per_atom": 19}, "notes_on_the_results": {"notes": ["By their coarse meshes of k-points, the list's energies can be several meV off.", "Spins are parallel out to 10.70 Å, and opposed in half of the Pu–Pu pairs at 12.20 Å and in all at 13.11 Å. The spins form alternating (001) layers, 12.0 Å apart. The pairs that N bridges at over 140° are Pu–N–Pu at 4.78 Å (180°), all parallel.", "This is the lowest state found from 13 collinear starts. The list's distances and energies, per Pu, are from rougher runs with fewer k-points, on one structure close to the final one. With the two compared states relaxed and with the full k-points, this state lies 17.5 meV per Pu below parallel spins.", "The starting structure's symmetry leaves electrons in a partly filled degenerate level, so strains that split it were tried too, and led to this state. Parallel spins weren't found with the same distortion, so the small difference between the two may hold more than a coupling of the spins.", "Spin–orbit coupling, which the search of orders leaves out, splits an f shell's levels by itself, so the real crystal may gain nothing by distorting.", "A distortion to a lower symmetry strains the crystal by up to 0.2%, which is averaged out in the structure that is given.", "The ground state's bands, in r²SCAN, touch or overlap only slightly, and that functional can close a real gap.", "Spin–orbit coupling takes the ground state's density of states at the Fermi level from 0.05 to 0.13 per eV per atom."]}}